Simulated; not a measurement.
{"formula": "Hf3Ni4Sb4", "space_group": "I-42m", "property": "electronic permittivity and Born charges", "method": {"name": "HSE06 perturbation theory, with the ions held, on the structure from r²SCAN", "program": "dft", "known_error": "In our tests of HSE06 on 19 crystals without moments, the electronic permittivity was typically 2% from the measured one, and at worst 35% too low."}, "notes": ["The structure's stability wasn't tested in HSE06.", "The values leave out spin–orbit coupling."], "caution": "Some of these results are doubtful; see the notes after them.", "structure": {"cell": {"a": 6.04, "c": 11.932}, "sites": [["Hf", "2a", 0, 0, 0], ["Hf", "4d", 0, 0.5, 0.25], ["Ni", "8i", 0.2393, 0.2393, 0.1292], ["Sb", "4c", 0, 0.5, 0], ["Sb", "4e", 0, 0, 0.2627]], "relaxed_in": "r²SCAN", "starting_structure": "a calculated one from the Open Quantum Materials Database"}, "values": {"electronic_permittivity": null, "refractive_index": null, "principal_refractive_indices": null, "birefringence": null, "reflectance_below_the_gap": null, "electronic_polarisability_Å3_per_formula_unit": null, "electronic_permittivity_tensor": null, "born_charges_e": null}, "ground_state": {"method": "r²SCAN", "program": "dft", "energy_above_hull_meV_per_atom": 0, "magnetic_order": "none"}, "notes_on_the_results": {"notes": ["Those differ slightly, which adds to the error of any difference between the runs, and can by itself fail a check.", "The numbers that follow are only as calculated, and are too unsure to count as results. The response to a field didn't converge with the k-points of our usual mesh, and no finer one was run.", "Electronic permittivity ε∞, with the ions held: 15.58 in the plane of a and b and 15.30 along c, with a mean of 15.48. Well below the gap and above the vibrations, the mean gives a refractive index of 3.935, and the birefringence is 0.036, with the lower index for a field along c.", "Born charges in e, as means over directions: Hf1 +2.92 (principal values +2.29, +3.24 and +3.24), Hf2 +2.78, Ni −2.80 (principal values −3.03, −3.02 and −2.35), Sb1 +0.41 (principal values +0.11, +0.13 and +1.00), Sb2 +0.94 (principal values +0.77, +0.84 and +1.22).", "Where the gap without exact exchange is narrow or closed, as it is here, HSE06's electronic permittivity can be far off.", "The remaining notes are on the crystal's structure and ground state.", "Without spin–orbit coupling, a narrow gap in r²SCAN of a compound of Sb, Te, Hg or Tl can be too wide as well as too narrow."]}, "run_times": {"this_property": ["HSE06 single point (11 atoms, 36 k-points): 53 s on 16 vCPUs (Intel Xeon).", "HSE06 DFPT permittivity and Born charges with their ground state (11 atoms, 36 k-points): 24 min on 16 vCPUs (Intel Xeon).", "r²SCAN DFPT permittivity and Born charges with their ground state (11 atoms, 36 k-points): 13 min on 4 vCPUs (Intel Xeon).", "r²SCAN DFPT permittivity and Born charges with their ground state (11 atoms, 5×5×5 k-mesh, further k-points of its own for the field's response): 58 s on 16 vCPUs (Intel Xeon).", "Together these used 7.6 vCPU-hours."]}}